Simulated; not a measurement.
{"formula": "K4LaNp3Te8", "space_group": "R-3m", "property": "relaxed structure and formation energy", "method": {"name": "r²SCAN+rVV10", "program": "dft", "known_error": "On compounds of Pa to Cm in our tests, with or without rVV10, it missed over 50 measured formation enthalpies by 0.07 to 0.08 eV per atom and 147 volumes by 2.2% on average."}, "notes": ["A learned potential took the relaxation's first steps, and DFT finished it. No distortion of lower symmetry was looked for, except any that an order of spins or orbitals brings, so the crystal may be unstable against one.", "The values with spin–orbit coupling rest on a further run, with no atom moved and the spins started along c. All the others leave it out. With Pa to Cm we haven't tested the coupling's effect on the formation energy against measurement, and it can differ much between functionals and between programs.", "The hull is built from a list of measured and predicted phases of these elements, in the same method. Most of those were relaxed by a learned potential and then loosely by DFT, which in a few left the potential's cell as it was.", "In our tests the cohesive energies of Th to Cm missed by up to 1 eV per atom.", "A label such as K1 counts that element's sites, in the structure's order.", "The formation energy is relative to bcc K, double hcp La, α-Np and trigonal Te.", "Our list of phases has no other structure of this formula, so none was compared.", "A partly filled 5f shell has several states in r²SCAN, and a calculation can end in one that is up to 0.1 eV per atom above the lowest, with another gap and another ranking of the magnetic orders.", "The moments on neptunium are the spins alone, without the orbital moment, which opposes the spin and is usually as large or larger. The real moments on neptunium, and their order, may be quite different, or they may vanish.", "Neptunium has no stable isotope, so this crystal is radioactive.", "Its two gaps alone don't show whether spin–orbit coupling has inverted the bands.", "With moments on an open 5f shell, the gap in r²SCAN+rVV10 was typically one to two thirds of HSE06's in our tests, both without spin–orbit coupling, which may narrow them.", "With spin–orbit coupling a gap in r²SCAN+rVV10 is usually too narrow, unless the bands are inverted, so it needn't be nearer the real one than the gap without.", "r²SCAN+rVV10 can choose the wrong magnetic order, or give one to a crystal that really has none."], "caution": "Some of these results are doubtful; see the notes after them.", "structure": {"cell": {"a": 9.219, "c": 24.259}, "sites": [["K", "3a", 0, 0, 0], ["K", "9e", 0.5, 0, 0], ["La", "3b", 0, 0, 0.5], ["Np", "9d", 0.5, 0, 0.5], ["Te", "6c", 0, 0, 0.2388], ["Te", "18h", 0.1647, 0.8353, 0.0939]], "relaxed_in": "r²SCAN+rVV10", "before_relaxation": {"source": "a calculated one from the Alexandria database", "space_group": "R-3m", "cell": {"a": 9.222, "c": 24.596}, "sites": [["K", "3a", 0, 0, 0], ["K", "9e", 0.5, 0, 0], ["La", "3b", 0, 0, 0.5], ["Np", "9d", 0.5, 0, 0.5], ["Te", "6c", 0, 0, 0.2357], ["Te", "18h", 0.1634, 0.8366, 0.0958]]}}, "values": {"formation_energy_eV_per_atom": -1.512, "energy_above_hull_meV_per_atom": 0, "cohesive_energy_eV_per_atom": 4.18, "band_gap_eV": 1.02, "density_g_per_cm3": 5.66, "volume_Å3_per_atom": 37.2, "magnetic_order": "ferromagnetic", "net_moment_μB_per_formula_unit": 12.0, "formation_energy_with_spin_orbit_eV_per_atom": -1.467, "band_gap_with_spin_orbit_eV": 0.59, "dimensions_of_bonding": 3, "is_polar": false, "nearest_neighbours_Å": {"Np–Te": 3.18, "La–Te": 3.22, "K–Te": 3.48}, "neighbours": {"K1": "6 Te at 3.48 Å [KTe₆ octahedron, angles 82 to 98°]", "K2": "6 Te (2 at 3.51 and 4 at 3.52 Å) [KTe₆ octahedron, angles 82 to 98°]", "La": "6 Te at 3.22 Å [LaTe₆ octahedron]", "Np": "6 Te (4 at 3.18 and 2 at 3.19 Å) [NpTe₆ octahedron]", "Te1": "3 Np at 3.19 Å and 3 K at 3.51 Å", "Te2": "2 Np at 3.18 Å, 1 La at 3.22 Å and 3 K (1 at 3.48 and 2 at 3.52 Å)"}, "lowest_mixture_of_other_formulas": [{"formula": "KNpTe2", "space_group": "R-3m", "share_of_atoms": 0.75, "formation_energy_eV_per_atom": -1.323, "structure_is_from": "Alexandria"}, {"formula": "KLaTe2", "space_group": "R-3m", "share_of_atoms": 0.25, "formation_energy_eV_per_atom": -1.745, "structure_is_from": "the Materials Project"}]}, "notes_on_the_results": {"notes": ["Through its 6 Te, La shares edges with 6 Np. Through its 6 Te, Np shares edges with 2 La and 4 Np. That count leaves out K.", "Whether the band gap is direct is left open, since the calculated cell is nearly 4 copies of a smaller one, whose bands it folds together."]}, "run_times": {"relaxation_and_ground_state": ["The learned potential PET-OMat, first guess at the structure, which DFT may not use (16 atoms): 10 s on 4 vCPUs (AMD EPYC).", "r²SCAN+rVV10 single point, 4 runs (16 atoms, spin-polarised): from 2.3 min (16 k-points, light settings) to 12 min (32 k-points, light settings) on 4 vCPUs (Intel Xeon), summing to 29 min.", "r²SCAN+rVV10 single point, 6 runs (spin-polarised): from 54 s (32 atoms, 16 k-points, light settings) to 26 min (32 atoms, 36 k-points) on 16 vCPUs, summing to 53 min.", "r²SCAN+rVV10 relaxation, with its SCF unconverged, 3 runs (spin-polarised): from 1.7 min (16 atoms, 4×4×4 k-mesh) to 8.0 min (32 atoms, 32 k-points) on 16 vCPUs (AMD EPYC), summing to 12 min.", "r²SCAN+rVV10 relaxation, 2 runs (16 atoms, spin-polarised): 11 min (50 k-points, 7 steps) and 15 min (4×4×4 k-mesh, 2 steps) on 16 vCPUs.", "r²SCAN+rVV10 relaxation, 2 runs (32 atoms, spin-polarised, 3 steps): 62 min (36 k-points) and 80 min (32 k-points) on 32 vCPUs (Intel Xeon).", "r²SCAN+rVV10 single point with band energies, 3 runs (16 atoms, spin-polarised): from 3.7 min (4×4×4 k-mesh, bands at 26 k-points) to 5.3 min (16 k-points, bands at 10 k-points) on 16 vCPUs, summing to 13 min.", "r²SCAN+rVV10+SOC single point with band energies, 2 runs (16 atoms, 16 k-points): 8.6 min (with a search for the band edges over many further k-points) and 11 min (bands at 10 k-points) on 16 vCPUs.", "Together these used 111 vCPU-hours."]}}